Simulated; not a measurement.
{"formula": "Au3As", "space_group": "Pmmn", "property": "relaxed structure and formation energy", "method": {"name": "r²SCAN", "program": "dft", "known_error": "On compounds other than oxides and halides in our tests, it missed measured formation enthalpies by 0.06 eV per atom and volumes by 1.6% on average. Its competing phases and elements may have used any of our builds. Put on one zero, their energies agreed within 0.13 meV per atom in nine of ten, but about one magnetic run in fifty ended in another state."}, "notes": ["The values with spin–orbit coupling rest on a further run, with no atom moved. All the others leave it out.", "The hull is built from a list of measured and predicted phases of these elements, in the same method. Most of those were relaxed by a learned potential and then loosely by DFT, which in a few left the potential's cell as it was.", "In our tests the cohesive energies of 22 transition metals missed by 0.4 eV per atom on average, and a compound carries its elements' errors in proportion.", "The states at the Fermi level are averaged over about 0.1 eV.", "A label such as Au1 counts that element's sites, in the structure's order.", "The formation energy is relative to fcc Au and black As (not its usual form)."], "caution": "Some of these results are doubtful; see the notes after them.", "values": {"formation_energy_eV_per_atom": 0.146, "energy_above_hull_meV_per_atom": 166, "cohesive_energy_eV_per_atom": 3.14, "band_gap_eV": 0.0, "states_at_fermi_level_per_eV_per_atom": 0.23, "unenhanced_sommerfeld_coefficient_mJ_per_K2_per_mol_of_atoms": 0.54, "density_g_per_cm3": 14.11, "volume_Å3_per_atom": 19.59, "magnetic_order": "none", "formation_energy_with_spin_orbit_eV_per_atom": 0.15, "band_gap_with_spin_orbit_eV": 0.0, "states_at_fermi_level_with_spin_orbit_per_eV_per_atom": 0.24, "dimensions_of_bonding": 3, "is_polar": false, "nearest_neighbours_Å": {"Au–As": 2.52}, "neighbours": {"Au1": "4 As (2 at 2.70 and 2 at 2.96 Å) and 4 Au (2 at 2.77 and 2 at 3.00 Å)", "Au2": "2 As at 2.52 and 3.33 Å and 6 Au at 2.70 to 3.00 Å [2 more As at 3.74 Å]", "As": "8 Au (6 at 2.52 to 2.96 and 2 at 3.33 Å)"}, "lowest_mixture_of_other_formulas": [{"formula": "Au", "share_of_atoms": 0.583}, {"formula": "Au2As3", "space_group": "C2/m", "share_of_atoms": 0.417, "formation_energy_eV_per_atom": -0.048, "structure_is_by_analogy": true}], "energy_above_that_mixture_meV_per_atom": 166}, "structure": {"origin_choice": 2, "cell": {"a": 5.384, "b": 5.789, "c": 5.029}, "sites": [["Au", "2a", 0.25, 0.25, -0.0397], ["Au", "4e", 0.25, 0.0057, 0.4857], ["As", "2b", 0.25, 0.75, 0.08]], "relaxed_in": "r²SCAN", "before_relaxation": {"source": "a guess, made by putting other elements into a known structure and scaling its cell", "space_group": "Pmmn", "origin_choice": 2, "cell": {"a": 4.784, "b": 5.909, "c": 5.169}, "sites": [["Au", "2a", 0.25, 0.25, 0.167], ["Au", "4e", 0.25, 0, 0.667], ["As", "2b", 0.25, 0.75, 0.167]]}}, "notes_on_the_results": {"notes": ["DFT reaches this structure both by itself and after a learned potential has taken the relaxation's first steps. No distortion of lower symmetry was looked for, except any that an order of spins or orbitals brings, so the crystal may be unstable against one.", "The crystal's relaxation moved far from the starting structure.", "Through its 4 As, Au1 shares edges with 4 Au, and corners with 20 Au (Au–As–Au 52 to 171°). Through its 2 As, Au2 shares an edge with 1 Au, and corners with 12 Au (Au–As–Au 52 to 170°).", "Another structure of this formula, one built by analogy with a form of Cu₃As, in space group I-43d, lies 7 meV per atom above the crystal.", "No lower state came from starting with parallel spins.", "Its electrons could fill whole bands, but these overlap the next by at least 1.38 eV."]}, "run_times": {"relaxation_and_ground_state": ["The learned potential PET-MAD, first guess at the structure, which DFT may not use (8 atoms): 16 s on 4 vCPUs (AMD EPYC).", "r²SCAN single point, 6 runs (8 atoms): from 12 s (200 k-points, light settings) to 41 s (560 k-points) on 4 vCPUs (Intel Xeon), summing to 2.0 min.", "r²SCAN relaxation, 4 runs (8 atoms): from 8 s (240 k-points, 6 steps) to 24 s (256 k-points, 15 steps) on 16 vCPUs, summing to 66 s.", "r²SCAN relaxation (8 atoms, 96 k-points, 6 steps): 26 s on 4 vCPUs (Intel Xeon).", "r²SCAN single point with band energies (8 atoms, 300 k-points, bands at 255 k-points): 7 s on 16 vCPUs (AMD EPYC).", "r²SCAN single point with density of states (8 atoms, 108 k-points, 864-point k-mesh for the density of states): 34 s on 4 vCPUs (Intel Xeon).", "r²SCAN+SOC single point with density of states (8 atoms, 108 k-points, 864-point k-mesh for the density of states): 15 s on 16 vCPUs (AMD EPYC).", "Together these used 37 vCPU-minutes."]}}